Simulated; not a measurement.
{"formula": "Sr2InSn4", "space_group": "P2_1/m", "property": "band gap", "method": {"name": "HSE06, without phonons or spin–orbit coupling", "program": "dft", "known_error": "In our tests HSE06 closed several narrow gaps, of up to 0.3 eV, and an optical one of 0.75 eV. A zero can also be false where the real crystal has a lower symmetry."}, "notes": ["The remaining notes are on the crystal's structure and ground state.", "r²SCAN puts grey tin, the reference for Sn, about 0.1 eV per atom too far below white tin, the metal (against the real difference in Mehl et al., arXiv:2010.07168). So a metal's formation energy can be about 0.1 eV too high for each Sn atom, as our fit to measured intermetallics also finds, with a wide scatter. That changes its energy above the hull only where elemental Sn is a competing phase."], "values": {"band_gap_eV": 0.0, "band_gap_with_spin_orbit_eV": null}, "structure": {"cell": {"a": 6.249, "b": 6.772, "c": 10.512, "beta": 103.22}, "sites": [["Sr", "2e", 0.1132, 0.25, 0.4124], ["Sr", "2e", 0.704, 0.25, 0.992], ["In", "2e", 0.1245, 0.25, 0.8217], ["Sn", "2e", 0.2415, 0.25, 0.1155], ["Sn", "2e", 0.7182, 0.25, 0.6068], ["Sn", "4f", 0.4086, 0.5188, 0.7022]], "relaxed_in": "r²SCAN", "starting_structure": "a calculated one from the Alexandria database"}, "ground_state": {"method": "r²SCAN", "program": "dft", "energy_above_hull_meV_per_atom": 83, "band_gap_eV": 0.0, "band_gap_with_spin_orbit_eV": 0.0, "magnetic_order": "none"}, "notes_on_the_results": {"notes": ["HSE06 with spin–orbit coupling wasn't run, since so plain a metal would have no gap with it either."]}, "run_times": {"this_property": ["HSE06 single point with band energies (14 atoms, 36 k-points, bands at 10 k-points): 56 s on 32 vCPUs (Intel Xeon)."]}}